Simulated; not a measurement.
{"formula": "Li2CaGeO4", "space_group": "I-42m", "property": "electronic permittivity and Born charges", "method": {"name": "HSE06 perturbation theory, with the ions held, on the structure from r²SCAN", "program": "dft", "known_error": "In our tests of HSE06 on 19 crystals without moments, the electronic permittivity was typically 2% from the measured one, and at worst 35% too low."}, "notes": ["The indices and the reflectance, at normal incidence, hold well below the gap and above the vibrations, and the polarisability is by Clausius and Mossotti's relation. A single permittivity is a mean over directions, and the single index and the reflectance follow from the mean electronic permittivity. The principal indices are listed lowest first, and the birefringence is their spread.", "Tensors have x along a and y in the plane of a and b, and a Born tensor is that of the atom at its site's listed position, with a row for each direction of the field.", "The structure's stability wasn't tested in HSE06.", "The remaining notes are on the crystal's structure and ground state.", "The gap in r²SCAN is typically 20 to 30% too narrow, by our tests."], "values": {"electronic_permittivity": 3.02, "refractive_index": 1.74, "principal_refractive_indices": [1.733, 1.733, 1.744], "birefringence": 0.011, "reflectance_below_the_gap": 0.072, "electronic_polarisability_Å3_per_formula_unit": 8.3, "electronic_permittivity_tensor": [[3.0, 0, 0], [0, 3.0, 0], [0, 0, 3.04]], "born_charges_e": [{"site": "Li", "mean": 1.01, "tensor": [[1.06, 0.09, 0], [-0.09, 1.06, 0], [0, 0, 0.91]]}, {"site": "Ca", "mean": 2.42, "tensor": [[2.4, 0, 0], [0, 2.4, 0], [0, 0, 2.45]]}, {"site": "Ge", "mean": 3.1, "tensor": [[3.11, 0, 0], [0, 3.11, 0], [0, 0, 3.07]]}, {"site": "O", "mean": -1.89, "tensor": [[-1.91, -0.36, 0.11], [-0.36, -1.91, 0.11], [0.17, 0.17, -1.84]]}]}, "structure": {"cell": {"a": 5.124, "c": 6.583}, "sites": [["Li", "4d", 0, 0.5, 0.25], ["Ca", "2a", 0, 0, 0], ["Ge", "2b", 0, 0, 0.5], ["O", "8i", 0.2019, 0.2019, 0.3508]], "relaxed_in": "r²SCAN", "starting_structure": "a measured one from the Crystallography Open Database"}, "ground_state": {"method": "r²SCAN", "program": "dft", "energy_above_hull_meV_per_atom": 0, "magnetic_order": "none"}, "run_times": {"this_property": ["HSE06 single point (8 atoms, 3×3×3 k-mesh): 6 s on 16 vCPUs (AMD EPYC).", "HSE06 DFPT permittivity and Born charges with their ground state (8 atoms, 3×3×3 k-mesh, further k-points of its own for the field's response): 16 s on 16 vCPUs (AMD EPYC).", "Together these used 5.9 vCPU-minutes."]}}